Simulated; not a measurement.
{"formula": "Zn2Si2AsP3", "space_group": "C2", "property": "point defect", "of": {"defect": "Al on Si's site"}, "method": {"name": "r²SCAN supercell at one k-point, searched from several starting structures in PBEsol, corrected for its size, and set against HSE06's band edges", "program": "VASP 6.6.1, with our DFT code for the band edges and the permittivity, and pydefect 0.10.1 for the correction", "known_error": "Twenty-four acceptors' levels were 0.26 eV from measured ones on average, and mostly too deep; formation energies were 0.5 eV off for Schottky and Frenkel pairs, nearly all in halides, and a like calculation of neutral oxygen vacancies was 0.8 eV off."}, "notes": ["Charges from +1 to −1 were calculated, in a supercell of 48 atoms whose images lie 10.1 Å apart. There, at one k-point, VASP relaxed six defect structures with PBEsol, and then, with r²SCAN, the best at each charge that the defect held. A relaxation stops, often at its first step in the second functional, once it is predicted to gain under 4 meV more in the first or 8 meV in the second, and that gain is counted. One that runs out of steps may have up to 50 meV left. The size correction (after Kumagai and Oba) uses a static permittivity of 11.5 to 11.6 by axis.", "Only the nearest neighbours are listed, so longer bonds may be left out.", "The remaining notes are on the crystal's structure and ground state.", "The gap in r²SCAN is typically 20 to 30% too narrow, by our tests."], "structure": {"cell": {"a": 11.867, "b": 5.424, "c": 5.443, "beta": 116.99}, "sites": [["Zn", "4c", 0.1287, 0, 0.8704], ["Si", "4c", 0.1269, 0.5136, 0.3824], ["As", "2a", 0, 0.2698, 0], ["P", "2b", 0, 0.7427, 0.5], ["P", "4c", 0.2499, 0.7595, 0.268]], "relaxed_in": "r²SCAN", "starting_structure": "a calculated one from the Materials Project"}, "values": {"host_band_gap_eV": 1.9, "stable_charges": [0, -1], "transition_levels": [{"charges": "0/-1", "above_valence_band_eV": 0.04, "below_conduction_band_eV": 1.86, "kind": "shallow acceptor"}], "formation_energy_with_fermi_level_at_valence_band_top_eV": {"0": 1.01, "-1": 1.05}, "formation_energy_with_fermi_level_in_mid_gap_eV": 0.1, "growth_for_these_energies": {"favours_the_defect": "most", "chemical_potentials_from_elements_at_0_K_eV": {"Al": -1.02, "Si": -0.45}, "in_equilibrium_with": ["solid ZnSiP₂ from the Materials Project", "solid AlAs from the Materials Project", "solid Zn₃As₂ from the Materials Project", "solid ZnAs₂ from the Materials Project"]}}, "ground_state": {"method": "r²SCAN", "program": "our DFT code", "energy_above_hull_meV_per_atom": 4, "magnetic_order": "none"}, "notes_on_the_results": {"notes": ["Aligned by the mean electrostatic potential, HSE06's valence-band top lies 0.30 eV below r²SCAN's, and its conduction-band bottom 0.10 eV above r²SCAN's, whose gap is 1.50 eV with the supercell's settings. Unless it is said below, a deep level stays put while those edges move, so its depth changes by that edge's shift.", "The level (0/−1) is shallow: no deeper state of its hole was found by a search that began in PBEsol, and a hydrogen-like model with a calculated band mass of 0.35 free-electron masses binds it by roughly 0.036 eV.", "At a charge of −1, it has 3 P at 2.33 Å and 1 As at 2.40 Å, where Si had 3 P at 2.26 Å and 1 As at 2.35 Å.", "These energies put the crystal 4 meV per atom above its competing phases, which is within the functional's error, so the chemical potentials are those at which those phases coexist.", "With the Fermi level less than 0.85 eV below the conduction-band bottom its energy is below zero, so it would form until it had pushed the Fermi level back."]}, "run_times": {"this_property": ["Our DFT code, r²SCAN single point (8 atoms, 60 k-points): 5 s on 4 vCPUs (Intel Xeon).", "Our DFT code, HSE06 single point with band energies (8 atoms, 5×5×5 k-mesh, bands at 3 k-points): 59 s on 16 vCPUs (Intel Xeon).", "Our DFT code, r²SCAN single point with band energies (8 atoms, 128 k-points, bands at 4 k-points): 8 s on 4 vCPUs (Intel Xeon).", "Our DFT code, r²SCAN DFPT Γ-point phonons, permittivity and Born charges with their ground state (8 atoms, 128 k-points, 320-point k-mesh for the field's response in a reduced basis): 3.0 min on 16 vCPUs (Intel Xeon).", "pydefect, finite-size charge corrections, 5 runs: 1 to 2 s each on 4 vCPUs (AMD EPYC), summing to 9 s.", "Its runs, timed or not, include those on the perfect crystal, and any on an element, but not those behind its hull of competing phases."]}}